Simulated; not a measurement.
{"subject": "Diffusion of one Co adatom on Cu(111) with a quarter monolayer of C", "series": ["Adatoms on Cu(111) with a quarter monolayer of C, in which the adatom changes", "Co adatoms on Cu(111), with a quarter monolayer of an adsorbate, in which the adsorbate changes"], "substrate": "The cell has Cu₆₄C₄ and one adatom, in 10.07 × 10.07 Å at 60°, and is 23.0 Å high. It was cut from the fcc crystal (a = 3.561 Å in r²SCAN+rVV10), with close-packed rows along x, and its lowest 32 atoms are held. The added element's arrangement is a chosen model, p(2×2) and begun in the fcc hollows, and wasn't compared with others, such as mixed, clustered or misfitted ones. The clean slab was relaxed in each semilocal method, also from one random shake, which found nothing lower by over 0.02 eV. No other reconstruction was tried, whatever the real face does.", "method": {"r²SCAN+rVV10": "Plane-wave PAW in the DFT code, with a cutoff of 510 eV (the middle of a smooth one), 3 × 3 k-points centred on Γ, Gaussian smearing of 0.15 eV extrapolated to zero, and a dipole correction. Spin is collinear, with a free moment. Each site and saddle is converged to 0.03 eV/Å on DFT's own forces, and each saddle's DFT curvature along its path is negative or nearly zero, unless a doubt says otherwise. Forces had an SCF tolerance of 1e-6 eV an atom, which is looser than the default. Each energy had the default, and the program's search for lower electronic states.", "PBEsol": "Converged in the same way at its own lattice constant (+0.1%), with a cutoff of 420 eV. Its points began at r²SCAN+rVV10's, and it had no search of its own for other sites or paths.", "RPBE": "Converged in the same way at its own lattice constant (+3.2%), with a cutoff of 420 eV. Its points began at r²SCAN+rVV10's, and it had no search of its own for other sites or paths.", "search": "The learned potential PET-OMat-S v1.0.0, corrected to this case's 19 r²SCAN+rVV10 points, proposed the structures. From 9 unlike places it found 4 sites and traced 5 paths between sites. Exchange with the surface's atoms isn't covered. Every energy here is DFT's, but which sites a saddle joins, and the stability of each point in other directions, rest on that corrected potential.", "left_out": "The energies have no zero-point or thermal part, and no spin–orbit coupling. The cell is neutral, and the surface has no defects but those named."}, "known_errors": ["No measurement on a strained, capped, alloyed or partly covered metal was compared. Against 87 measured barriers on flat faces, mostly of metals, r²SCAN+rVV10's median error is 26% (0.08 eV), more often too high than too low, which misses our mark of 20%. Between cases that share an adatom or a substrate and differ by over 0.1 eV, it has the right order in 169 of 186 pairs, with a mean error of 47% of the mean difference. The measurements have errors too, and those of different laboratories sometimes differ severalfold. On the 67 that all three have, the median errors are 25% in r²SCAN+rVV10, 26% in PBEsol and 19% in RPBE.", "Against 26 measured adsorption energies of metal atoms, nearly all on metals, r²SCAN+rVV10's median error is 26% (0.53 eV; always guessing the measured median gives 15%), and it binds too strongly in 21. That misses our mark of 10%.", "A harder search from other starts, begun on another potential, was made for 24 random cases of this sort. It changed none of 31 barriers by over 0.03 eV, and 2 more had a value in only one of the searches. Rearranged structures are only met by chance, and it met one over 0.1 eV below the usual search's lowest in 1 of those cases. In one its lowest site was 1.6 eV (20%) higher.", "In 15 random cases on flat metals, two more layers with a finer k-mesh and more vacuum changed barriers by a mean of 0.01 eV (2% of their mean size) and at most 0.03 eV, and adsorption energies by a mean of 0.04 eV (1% or less of their mean size) and at most 0.14 eV. In 1 case the larger cell gave no barrier. In one more the two cells' lowest sites were unlike structures, 2.8 eV apart.", "In 11 random cases on flat metals, a wider cell changed barriers by a mean of 0.01 eV (3% of their mean size) and at most 0.07 eV, and adsorption energies by a mean of 0.04 eV (1% of their mean size) and at most 0.11 eV. In one more the two cells' lowest sites were unlike structures, 1.1 eV apart."], "meanings": "An adsorption energy is from the clean slab and the free atom, and is negative where the atom binds. A barrier for hopping is the highest saddle on the lowest route that was found from the adatom's lowest site to a copy of it, less that site's energy. A structure counts as rearranged, and not as a site, if an atom of the slab has left its place, or if the adatom lies over 2 Å below where it would touch the slab from above (by covalent radii). The capping C isn't counted in that height, so a site may lie between the caps or under them. At a site the C may have moved to the next hollow, but not off the slab.", "doubts": ["Some of these results are doubtful; see the notes after them."], "not_found": ["The barrier for hopping in the easiest direction isn't given in r²SCAN+rVV10, as the search missed a far lower site.", "The barrier for hopping in the easiest direction isn't given in PBEsol, as the search missed a far lower site.", "The barrier for hopping in the easiest direction isn't given in RPBE, as the search missed a far lower site.", "The adsorption energy isn't given in r²SCAN+rVV10, PBEsol and RPBE, as the adatom seems to set off a change of the whole top layer, which the clean slab lacks.", "The adsorption energy in the rearranged structure isn't given in r²SCAN+rVV10, as the adatom seems to set off a change of the whole top layer, which the clean slab lacks."], "sites_and_saddles_in_r²SCAN+rVV10": {"site that probably isn't the lowest": {"nearest_neighbours_A": "1 C at 1.73, 1 C at 1.78, 1 Cu at 2.39, 1 Cu at 2.42, 1 Cu at 2.48", "height_over_the_clean_slab's_outermost_atom_A": 0.79, "most_displaced_atom_of_the_slab": "C, by 1.48 Å, with its neighbours 1 Co at 1.73, 1 Cu at 1.91, 1 Cu at 1.92, 1 Cu at 1.98 Å", "adatom's_Bader_charge_e": 0.57, "adatom's_Hirshfeld_moment_muB": 1.21, "cell's_moment_muB": 1.18, "atoms_around_the_adatom_A": "Co 0.00 0.00 0.00; C -1.46 0.77 -0.53; C 1.50 0.45 -0.84; Cu 0.94 -1.00 -1.96; Cu -0.18 1.64 -1.77; Cu -1.56 -0.65 -1.82; Cu -0.37 -2.95 -1.53; Cu 2.17 1.90 -1.83; Cu -2.77 1.57 -1.66; Cu 3.28 -0.26 -1.70; Cu 2.45 -2.85 -1.60; Cu -0.37 -1.11 -3.95; Cu 0.95 1.01 -3.89"}, "saddle of the hop, whose barrier isn't given": {"place": "0.4 Å from the site atop an atom", "nearest_neighbours_A": "1 C at 1.75, 1 Cu at 2.28", "height_over_the_clean_slab's_outermost_atom_A": 0.85, "most_displaced_atom_of_the_slab": "C, by 0.36 Å", "adatom's_Bader_charge_e": 0.53, "adatom's_Hirshfeld_moment_muB": 1.92, "cell's_moment_muB": 1.91, "adatom's_rough_share_of_the_motion_along_the_path": 0.91, "atoms_around_the_adatom_A": "Co 0.00 0.00 0.00; C 1.40 0.81 -0.66; Cu 0.42 0.24 -2.23; Cu -0.81 -1.86 -1.77; Cu -2.01 0.23 -1.77; Cu 1.67 -1.93 -1.85; Cu -0.83 2.41 -1.85; Cu 2.90 0.25 -1.79; Cu 1.67 2.38 -1.79; C -0.86 -3.41 -0.81; C -3.38 0.96 -0.81; Cu -0.89 -0.52 -4.01"}, "rearranged structure": {"nearest_neighbours_A": "1 C at 1.73, 1 C at 1.86, 1 Cu at 2.50, 1 Cu at 2.55, 1 Cu at 2.57", "height_over_the_clean_slab's_outermost_atom_A": 1.03, "most_displaced_atom_of_the_slab": "C, by 3.48 Å, with its neighbours 1 C at 1.28, 1 Co at 1.86 Å", "adatom's_Bader_charge_e": 0.67, "adatom's_Hirshfeld_moment_muB": 1.75, "cell's_moment_muB": 1.65, "atoms_around_the_adatom_A": "Co 0.00 0.00 0.00; C 1.29 -0.78 -0.85; C -0.86 1.64 -0.08; Cu -0.09 -1.42 -2.06; Cu 1.30 0.81 -2.03; Cu -1.35 0.79 -2.04; C -1.61 2.50 -0.67; Cu 2.60 -1.39 -2.01; Cu -2.55 -1.37 -2.09; Cu -0.02 2.99 -1.99; Cu -0.05 0.11 -4.10"}}, "clean_surface": {"work_function_eV": {"r²SCAN+rVV10": 5.76, "PBEsol": 5.71, "RPBE": 5.46}, "top_layer's_d_band_centre_from_the_Fermi_level_eV": {"r²SCAN+rVV10": {"Cu": -3.1}}}, "free_atom": {"moment_muB": {"r²SCAN+rVV10": 3.0, "PBEsol": 3.0, "RPBE": 3.0}}, "notes_on_the_results": {"doubts": ["The search met a structure in which the atom has gone beneath the surface, or displaced or reacted with its atoms, and which is 2.44 eV lower in r²SCAN+rVV10. So any barriers are those of a metastable adatom, and the barrier to that structure, which wasn't calculated, may be lower.", "The methods give the adatom unlike spins at its lowest site, with 1.2 μB in r²SCAN+rVV10, 0.0 μB in PBEsol and 0.0 μB in RPBE."]}, "run_times": ["r²SCAN+rVV10 relaxation of a bulk metal in the DFT code (1 atoms): 8 s on 8 vCPUs (AMD EPYC).", "r²SCAN+rVV10 relaxation of a clean slab (68 atoms): 319 s on 16 vCPUs (AMD EPYC).", "search for sites and paths on the learned potential PET-OMat-S v1.0.0 (69 atoms): 202 s on 8 vCPUs (AMD EPYC).", "r²SCAN+rVV10 single points that steer the search in the DFT code, 5 runs (69 atoms): 465 to 875 s each on 16 vCPUs (AMD EPYC 9755, Intel Xeon 6975P-C, Intel Xeon Platinum 8488C).", "search for sites and paths on the learned potential PET-OMat-S v1.0.0, corrected to the DFT points so far, 3 runs (69 atoms): 112 to 277 s each on 8 vCPUs (AMD EPYC, Intel Xeon).", "r²SCAN+rVV10 points that settle a minimum, and its search for lower states, in the DFT code, 2 runs (69 atoms): 774 to 987 s each on 16 vCPUs (AMD EPYC).", "r²SCAN+rVV10 points that settle a saddle, and its search for lower states, in the DFT code (69 atoms): 1,476 s on 16 vCPUs (Intel Xeon).", "r²SCAN+rVV10 single point of a clean slab, with the search for lower states, in the DFT code (68 atoms): 738 s on 16 vCPUs (Intel Xeon).", "r²SCAN+rVV10 states of a free atom in the DFT code (1 atoms): 152 s on 8 vCPUs (AMD EPYC).", "r²SCAN+rVV10 single points for the adatom's vibrations in the DFT code, 2 runs (69 atoms): 1,454 to 1,621 s each on 16 vCPUs (AMD EPYC 9755, Intel Xeon 6975P-C).", "PBEsol relaxation of a bulk metal in the DFT code (1 atoms): 7 s on 8 vCPUs (AMD EPYC).", "PBEsol relaxation of a clean slab, 2 runs (68 atoms): 23 to 349 s each on 16 vCPUs (AMD EPYC, Intel Xeon).", "PBEsol single point of a clean slab, with the search for lower states, in the DFT code (68 atoms): 359 s on 16 vCPUs (Intel Xeon).", "PBEsol states of a free atom in the DFT code (1 atoms): 26 s on 8 vCPUs (AMD EPYC).", "PBEsol points that settle a minimum, and its search for lower states, in the DFT code (69 atoms): 368 s on 16 vCPUs (AMD EPYC).", "PBEsol points that settle a saddle, and its search for lower states, in the DFT code (69 atoms): 447 s on 16 vCPUs (AMD EPYC).", "RPBE relaxation of a bulk metal in the DFT code (1 atoms): 6 s on 8 vCPUs (AMD EPYC).", "RPBE relaxation of a clean slab, 2 runs (68 atoms): 33 to 490 s each on 16 vCPUs (AMD EPYC, Intel Xeon).", "RPBE single point of a clean slab, with the search for lower states, in the DFT code (68 atoms): 625 s on 16 vCPUs (Intel Xeon).", "RPBE states of a free atom in the DFT code (1 atoms): 30 s on 8 vCPUs (AMD EPYC).", "RPBE points that settle a minimum, and its search for lower states, in the DFT code (69 atoms): 673 s on 16 vCPUs (AMD EPYC).", "RPBE points that settle a saddle, and its search for lower states, in the DFT code (69 atoms): 362 s on 16 vCPUs (AMD EPYC)."]}